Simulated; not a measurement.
{"formula": "GdCr4Al8", "space_group": "I4/mmm", "property": "Bader charges", "method": {"name": "r²SCAN, with Bader's analysis of the density", "program": "our DFT code", "known_error": "In our tests on over 100 crystals, our DFT code's and VASP's mean charges of an element differed by 0.01 e in the median, and by about 0.3 e at most, in perchlorates, where our DFT code's match a calculation with all the electrons."}, "notes": ["Sites are numbered by element in the order of the structure's list, and are given only where an element's atoms differ by 0.05 e or more.", "A Bader charge is not an oxidation state: in a salt it's usually smaller, and in an alloy it also counts how the atoms share the space.", "Our own script averages the atoms' charges, and gives any maximum of the density on a bond between two like atoms of a non-metal or metalloid to those atoms.", "Electrons between the atoms, as in an electride, count as an atom's unless the density has a maximum there.", "The remaining notes are on the crystal's structure and ground state.", "r²SCAN puts the magnetic metals Cr, Fe and Co too low in energy beside many of their compounds, so one that has been made can seem unstable, most of all where that element is among its competing phases.", "r²SCAN can give a metal moments that are too large, or that the real one lacks, and can choose the wrong order."], "caution": "The crystal's structure or ground state is in some doubt; see the notes after the results.", "structure": {"cell": {"a": 9.035, "c": 5.194}, "sites": [["Gd", "2a", 0, 0, 0], ["Cr", "8f", 0.25, 0.25, 0.25], ["Al", "8i", 0.3491, 0, 0], ["Al", "8j", 0.2742, 0.5, 0]], "relaxed_in": "r²SCAN", "starting_structure": "a calculated one from the Materials Project"}, "values": {"mean_charges_e": {"Gd": 1.43, "Cr": -0.49, "Al": 0.06}, "charges_of_unlike_sites_e": {"Al1": 0.13, "Al2": -0.01}, "mean_basin_volumes_Å3": {"Gd": 18.2, "Cr": 16.7, "Al": 15.9}}, "ground_state": {"method": "r²SCAN", "program": "our DFT code", "energy_above_hull_meV_per_atom": 2, "magnetic_order": "antiferromagnetic"}, "notes_on_the_results": {"notes": ["The remaining notes are on the crystal's structure and ground state.", "In its magnetic order, a distortion shifts atoms by up to 0.03 Å, which is averaged out in the structure that is given."]}, "run_times": {"this_property": ["Our DFT code, r²SCAN single point with Bader charges (26 atoms, 250 k-points, spin-polarised): 2.1 min on 16 vCPUs (AMD EPYC)."]}}